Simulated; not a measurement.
{"formula": "RuTaO4", "space_group": "I4_1md", "property": "Mössbauer parameters", "of": {"nucleus": "99Ru"}, "method": {"name": "r²SCAN", "program": "dft", "known_error": "In our tests its isomer shifts missed 11 measured ones by 0.06 mm/s on average, of a range of 1.9."}, "notes": ["The parameters are for atoms at rest. Velocities are for the γ ray of 89.4 keV. The coupling is eQVzz, for the excited level's tabulated quadrupole moment Q of +231 mb (Stone, IAEA, INDC(NDS)-0833, 2021).", "The hyperfine field rests on the calculated magnetic order, leaves out its orbital and dipolar parts, which can be as large, and isn't given as a value. In our tests on two oxides, with parallel spins, it was 0.9 and 2.9 times the measured one.", "The isomer shift is against Ru metal, from the density at the nucleus by a straight line that is fitted to the measured shifts of 11 sites. Four of those are complex ions, which we calculated in salts of our own choice. We haven't compared this nucleus's calculated couplings with measured ones.", "Spin–orbit coupling is left out, which can move the gradients at and beside Ta. In our tests it moved some heavy elements' by next to nothing, and Bi's in Bi₂Se₃ by over half.", "The gradients are those of the magnetic state, whose order, uneven filling of the orbitals or slight distortion can give a site a gradient or an asymmetry that the structure's symmetry forbids.", "The gradient at Ru depends on how its open d shell is filled, which spin–orbit coupling, left out here, can change. In our tests on four salts of Fe with nearly degenerate d orbitals, the splittings were mostly 1.6 to 3 times too large.", "The remaining notes are on the crystal's structure and ground state.", "Without a U, r²SCAN can turn an insulating oxide or halide with moments into a metal.", "The magnetic orders were compared without spin–orbit coupling, which is strong on Ru, and can change which is lowest.", "r²SCAN can give a metal moments that are too large, or that the real one lacks, and can choose the wrong order."], "caution": "The crystal's structure or ground state is in some doubt; see the notes after the results.", "structure": {"cell": {"a": 6.762, "c": 5.887}, "sites": [["Ru", "4a", 0, 0, 0], ["Ta", "4a", 0, 0, 0.4779], ["O", "8b", 0, 0.2011, 0.7364], ["O", "8b", 0, 0.2097, 0.2547]], "relaxed_in": "r²SCAN", "starting_structure": "a calculated one from the Alexandria database"}, "values": {"sites": {"Ru": {"isomer_shift_mm_per_s": -0.55, "quadrupole_coupling_mm_per_s": 0.62, "Vzz_1e21_V_per_m2": 7.96, "asymmetry": 0.46, "Vzz_axis": "at right angles to c", "contact_hyperfine_field_T": null}}}, "ground_state": {"method": "r²SCAN", "program": "dft", "energy_above_hull_meV_per_atom": 33, "magnetic_order": "ferromagnetic", "kind_of_order_is_decided_in_this_method": false}, "notes_on_the_results": {"notes": ["At Ru the calculation gives a contact hyperfine field of −18.4 T, counted as positive along the crystal's net spin moment.", "By Löwdin's projections, Ru's d orbitals hold 6.45 electrons, and dxy + dx²−y² − (dxz + dyz)/2 − dz² is +0.09, with z along the axis of Vzz. These counts move charge from anions to cations, so they compare only between sites with like neighbours, and to about 0.03 electron. A positive imbalance makes Vzz more positive, but uneven p orbitals, which aren't counted, often outweigh it.", "The remaining notes are on the crystal's structure and ground state.", "The magnetic order is undecided, since the lowest states are too close to rank with confidence.", "The gap depends on the order: in r²SCAN and on the same k-points, another state, with opposed spins and no net moment, has a gap of 0.33 eV."]}, "run_times": {"this_property": ["r²SCAN single point with electric field gradients, 2 runs (12 atoms, spin-polarised): 21 s (9×9×9 k-mesh) and 39 s (1,372 k-points) on 16 vCPUs (AMD EPYC).", "r²SCAN single point (12 atoms, 768 k-points, spin-polarised): 32 s on 16 vCPUs (AMD EPYC).", "Together these used 25 vCPU-minutes."]}}